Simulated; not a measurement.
{"formula": "C13H10Br2N2", "space_group": "C2/c", "property": "effective masses", "method": {"name": "r²SCAN+rVV10 without spin–orbit coupling or phonons, as the bare bands' conductivity masses, averaged over each edge's carriers at 300 K", "program": "The DFT code and BoltzTraP2 26.3.1"}, "notes": ["A carrier's mass is the harmonic mean over directions.", "The distance to the next band is the least at one k-point, among the states within 0.1 eV of the edge.", "Coordinates of k are in the reciprocal axes of the conventional cell.", "The remaining notes are on the crystal's structure and ground state.", "In a crystal of molecules, the gap in r²SCAN+rVV10 was typically 35 to 45% narrower than by G₀W₀ in our tests."], "caution": "Some of these results are doubtful; see the notes after them.", "structure": {"cell": {"a": 12.76, "b": 10.516, "c": 9.149, "beta": 104.9}, "sites": [["C", "4e", 0, 0.0516, 0.25], ["C", "8f", 0.0283, 0.268, 0.5422], ["C", "8f", 0.0624, 0.1728, 0.7866], ["C", "8f", 0.0805, 0.2576, 0.9292], ["C", "8f", 0.0932, 0.0342, 0.8352], ["C", "8f", 0.106, 0.2224, 0.659], ["C", "8f", 0.2185, 0.2216, 0.6709], ["H", "8f", 0.0265, 0.1143, 0.1718], ["H", "8f", 0.0417, 0.3097, 0.4404], ["H", "8f", 0.1042, 0.0253, 0.9573], ["H", "8f", 0.143, 0.2219, 0.0249], ["H", "8f", 0.1712, 0.0086, 0.8147], ["N", "8f", 0.1882, 0.2826, 0.3096], ["Br", "8f", 0.1332, 0.4329, 0.9052]], "relaxed_in": "r²SCAN+rVV10", "starting_structure": "a measured one from the Crystallography Open Database"}, "values": {"electron_mass_mₑ": 2.9, "electron_masses_by_direction_mₑ": {"at 5° from a": 1.6, "along b": 2.7, "at 5° from the normal to the ab plane": 24}, "electron_density_of_states_mass_mₑ": 4.4, "effective_density_of_conduction_states_at_300_K_per_cm3": 2.3e+20, "conduction_bottom_at": "zone-boundary point k = (1, 0, 0)", "distance_to_the_next_conduction_band_eV": 0.0, "hole_mass_mₑ": 7.7, "hole_masses_by_direction_mₑ": {"at 5° from [101]": 3.4, "along b": 17, "at 20° from c": 28}, "hole_density_of_states_mass_mₑ": 7.3, "effective_density_of_valence_states_at_300_K_per_cm3": 4.9e+20, "valence_top_at": "zone-boundary point k = (1, 0, 0)", "distance_to_the_next_valence_band_eV": 0.0}, "ground_state": {"method": "r²SCAN+rVV10", "program": "dft", "energy_above_hull_meV_per_atom": 376, "magnetic_order": "none"}, "notes_on_the_results": {"notes": ["The remaining notes are on the crystal's structure and ground state.", "Its volume ends 6% smaller than in the measured structure from which it began. The calculation leaves out thermal and zero-point expansion."], "on_the_method": {"known_error": "We have no test on crystals of molecules or on bands as narrow as its holes', whose masses depend strongly on the functional, and whose real carriers often hop as small polarons."}}, "run_times": {"this_property": ["r²SCAN+rVV10 single point with band energies, 5 runs (54 atoms, 18 k-points): from 8 s (bands at 33 k-points) to 58 s (bands at 320 k-points) on 16 vCPUs (AMD EPYC), summing to 3.1 min.", "BoltzTraP2, band interpolation and Boltzmann transport (54 atoms, 12 bands, 492 irreducible k-points): 6 s on 4 vCPUs (AMD EPYC).", "Together these used 50 vCPU-minutes."]}}